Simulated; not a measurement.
{"formula": "NiPtZn", "space_group": "Cm", "property": "relaxed structure and formation energy", "method": {"name": "r²SCAN", "program": "our DFT code", "known_error": "On magnetic metals in our tests, it missed measured formation enthalpies by 0.08 eV per atom and volumes by 2% on average. Its competing phases and elements may have used any of our builds. Put on one zero, their energies agreed within 0.13 meV per atom in nine of ten, but about one magnetic run in fifty ended in another state."}, "notes": ["A learned potential took the relaxation's first steps, and DFT finished it. No distortion of lower symmetry was looked for, except any that an order of spins or orbitals brings, so the crystal may be unstable against one.", "The values with spin–orbit coupling rest on a further run, with no atom moved and the spins started along c. All the others leave it out. In our tests on six compounds, our DFT code and VASP differed by 0.01 eV per atom on average in the coupling's effect on the formation energy.", "The hull is built from a list of measured and predicted phases of these elements, in the same method. Most of those were relaxed by a learned potential and then loosely by DFT, which in a few left the potential's cell as it was.", "In our tests the cohesive energies of 22 transition metals missed by 0.4 eV per atom on average, and a compound carries its elements' errors in proportion.", "The states at the Fermi level are averaged over about 0.1 eV.", "A label such as Ni1 counts that element's sites, in the structure's order.", "The formation energy is relative to ferromagnetic fcc Ni, fcc Pt and hcp Zn.", "Our list of phases has no other structure of this formula, so none was compared.", "r²SCAN can give a metal moments that are too large, or that the real one lacks, and can choose the wrong order."], "structure": {"cell": {"a": 7.996, "b": 3.829, "c": 5.265, "beta": 103.89}, "sites": [["Ni", "2a", 0, 0, 0], ["Ni", "2a", 0.3286, 0, 0.1551], ["Pt", "2a", 0.3407, 0, 0.6713], ["Pt", "2a", 0.657, 0, 0.3132], ["Zn", "2a", 0.6738, 0, 0.8373], ["Zn", "2a", 0.9938, 0, 0.4827]], "relaxed_in": "r²SCAN", "before_relaxation": {"source": "a calculated one from the Alexandria database", "space_group": "Cm", "cell": {"a": 8.123, "b": 3.859, "c": 5.329, "beta": 104.47}, "sites": [["Ni", "2a", 0, 0, 0], ["Ni", "2a", 0.3282, 0, 0.1566], ["Pt", "2a", 0.3398, 0, 0.6724], ["Pt", "2a", 0.6564, 0, 0.3164], ["Zn", "2a", 0.6739, 0, 0.8411], ["Zn", "2a", 0.9923, 0, 0.4819]]}}, "values": {"formation_energy_eV_per_atom": -0.361, "energy_above_hull_meV_per_atom": 60, "cohesive_energy_eV_per_atom": 4.3, "band_gap_eV": 0.0, "states_at_fermi_level_per_eV_per_atom": 0.49, "unenhanced_sommerfeld_coefficient_mJ_per_K2_per_mol_of_atoms": 1.15, "density_g_per_cm3": 13.55, "volume_Å3_per_atom": 13.04, "magnetic_order": "ferromagnetic", "kind_of_order_is_decided_in_this_method": true, "net_moment_μB_per_formula_unit": 0.64, "formation_energy_with_spin_orbit_eV_per_atom": -0.345, "band_gap_with_spin_orbit_eV": 0.0, "states_at_fermi_level_with_spin_orbit_per_eV_per_atom": 0.49, "dimensions_of_bonding": 3, "is_polar": true, "nearest_neighbours_Å": {"Ni–Zn": 2.54, "Pt–Zn": 2.54, "Ni–Pt": 2.56}, "neighbours": {"Ni1": "5 Zn at 2.54 to 2.71 Å, 3 Ni (1 at 2.56 and 2 at 2.60 Å) and 4 Pt (2 at 2.64 and 2 at 2.69 Å) [cuboctahedron]", "Ni2": "5 Pt at 2.56 to 2.70 Å, 3 Ni (1 at 2.56 and 2 at 2.60 Å) and 4 Zn (2 at 2.65 and 2 at 2.70 Å) [cuboctahedron]", "Pt1": "4 Ni (1 at 2.57, 2 at 2.69 and 1 at 2.70 Å), 6 Zn (5 at 2.60 and 1 at 2.71 Å) and 2 Pt at 2.84 Å [cuboctahedron]", "Pt2": "5 Zn at 2.54 to 2.73 Å, 5 Ni (1 at 2.56, 2 at 2.61 and 2 at 2.64 Å) and 2 Pt at 2.84 Å [cuboctahedron]", "Zn1": "5 Pt (1 at 2.54, 3 at 2.60 and 1 at 2.73 Å), 5 Ni (1 at 2.54, 2 at 2.63 and 2 at 2.65 Å) and 2 Zn at 2.82 Å [cuboctahedron]", "Zn2": "4 Ni (1 at 2.55, 2 at 2.70 and 1 at 2.71 Å), 6 Pt at 2.59 to 2.71 Å and 2 Zn at 2.82 Å [cuboctahedron]"}, "lowest_mixture_of_other_formulas": [{"formula": "PtZn", "space_group": "P4/mmm", "share_of_atoms": 0.667, "formation_energy_eV_per_atom": -0.632, "structure_is_from": "the Materials Project"}, {"formula": "Ni", "share_of_atoms": 0.333}], "energy_above_that_mixture_meV_per_atom": 60}, "run_times": {"relaxation_and_ground_state": ["The learned potential PET-OMat, first guess at the structure, which DFT may not use (6 atoms): 10 s on 4 vCPUs (AMD EPYC).", "Our DFT code, r²SCAN single point, 4 runs (6 atoms): from 18 s (120 k-points, spin-polarised) to 36 s (576 k-points, spin-polarised, light settings) on 4 vCPUs (AMD EPYC), summing to 1.8 min.", "Our DFT code, r²SCAN single point, 14 runs (spin-polarised): from 14 s (6 atoms, 768 k-points, light settings) to 2.0 min (24 atoms, 192 k-points, light settings) on 16 vCPUs (AMD EPYC), summing to 8.8 min.", "Our DFT code, r²SCAN relaxation, 2 runs (spin-polarised, 5 steps): 20 s (6 atoms, 480 k-points) and 69 s (12 atoms, 735 k-points) on 16 vCPUs (AMD EPYC).", "Our DFT code, r²SCAN single point (6 atoms, 576 k-points, spin-polarised, light settings): 2.6 min on 4 vCPUs (AMD EPYC).", "Our DFT code, r²SCAN single point (12 atoms, 288 k-points, spin-polarised, light settings): 4.5 min on 16 vCPUs (AMD EPYC).", "Our DFT code, r²SCAN single point with band energies (6 atoms, 1,470 k-points, bands at 852 k-points, spin-polarised): 58 s on 16 vCPUs (AMD EPYC).", "Our DFT code, r²SCAN single point with density of states (6 atoms, 240 k-points, 1,920-point k-mesh for the density of states, spin-polarised): 28 s on 16 vCPUs (AMD EPYC).", "Our DFT code, r²SCAN+SOC single point with density of states (6 atoms, 240 k-points, 1,920-point k-mesh for the density of states): 75 s on 16 vCPUs (AMD EPYC).", "Together these used 5.0 vCPU-hours."]}}